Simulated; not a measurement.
{"formula": "Ca2SiB2O7", "space_group": "P-42_1m", "property": "Seebeck coefficient against doping and temperature", "of": {"carriers": "electrons"}, "method": {"name": "Boltzmann equation at a constant relaxation time, on HSE06's bands with spin–orbit coupling, as our own script fitted them to its levels and r²SCAN's", "program": "The DFT code and BoltzTraP2 26.3.1", "known_error": "In our only tests with gaps over 1 eV in r²SCAN, on three oxides and TiCoSb, whose gaps reach 2.2 eV, it fell short of all 14 measured coefficients, typically by a third."}, "notes": ["BoltzTraP2 interpolated the bands from 87 k-points that symmetry leaves distinct, and misses further points near the edges by about 2 meV.", "Each mass is that of one parabolic band with as many electrons and the same conductivity or Seebeck coefficient.", "The values without an axis are for grains of all orientations side by side.", "While one sign of carrier conducts, the coefficient depends on how the relaxation time changes with energy, and not on its length. The second set of values has scattering in proportion to the density of states, which in doped crystals missed measurements by more, nearly always falling short, and sometimes had the wrong sign.", "The highest power factor is sought among the dopings of 10¹⁷ to 10²¹ per cm³ that give the coefficient the carriers' own sign, and leave the Fermi level within 0.5 eV of the gap.", "Doping only moves the Fermi level in the static crystal's bands, which is crude at 10²¹ per cm³. Phonon drag and polarons are left out, and whether the crystal can be so doped or so heated isn't calculated.", "The remaining notes are on the crystal's structure and ground state.", "The gap in r²SCAN is typically 20 to 30% too narrow, by our tests."], "caution": "Some of these results are doubtful; see the notes after them.", "values": {"net_doping_per_cm3": [1e+18, 1e+19, 1e+20, 1e+21], "seebeck_coefficient_microvolt_per_K": {"300 K": [-419, -227, -78, null], "600 K": [-511, -315, -138, -40], "900 K": [-566, -369, -183, -61]}, "seebeck_coefficient_with_scattering_by_density_of_states_microvolt_per_K": {"300 K": [-367, -180, -48, null], "600 K": [-458, -263, -93, 14], "900 K": [-508, -312, -128, 9]}, "seebeck_coefficient_by_axis_microvolt_per_K": {"a": {"300 K": [-419, -228, -79, null], "600 K": [-513, -317, -140, -46], "900 K": [-569, -372, -187, -70]}, "c": {"300 K": [-418, -225, -74, null], "600 K": [-505, -309, -130, -8], "900 K": [-554, -356, -168, -18]}}, "conductivity_over_relaxation_time_1e18_per_ohm_m_s": {"300 K": [0.049, 0.49, 4.6, null], "600 K": [0.047, 0.46, 4.4, 29], "900 K": [0.044, 0.44, 4.2, 28]}, "conductivity_over_relaxation_time_by_axis_1e18_per_ohm_m_s": {"a": {"300 K": [0.055, 0.55, 5.2, null], "600 K": [0.053, 0.52, 5.1, 36], "900 K": [0.05, 0.5, 4.8, 35]}, "c": {"300 K": [0.038, 0.37, 3.4, null], "600 K": [0.035, 0.34, 3.2, 14], "900 K": [0.031, 0.31, 2.9, 13]}}, "fermi_level_above_the_conduction_band_bottom_eV": {"300 K": [-0.06, 0.01, 0.13, null], "600 K": [-0.18, -0.05, 0.11, 0.49], "900 K": [-0.32, -0.14, 0.08, 0.47]}, "conductivity_mass_in_electron_masses": {"300 K": [0.57, 0.58, 0.61, null], "600 K": [0.6, 0.61, 0.64, 0.97], "900 K": [0.64, 0.65, 0.68, 1.0]}, "seebeck_mass_in_electron_masses": {"300 K": [0.56, 0.56, 0.58, null], "600 K": [0.57, 0.57, 0.58, 0.67], "900 K": [0.58, 0.58, 0.59, 0.7]}, "highest_power_factor_over_relaxation_time_1e10_W_per_m_K2_s": {"300 K": 3.1, "600 K": 8.4, "900 K": 14}, "doping_at_that_power_factor_per_cm3": {"300 K": 4e+19, "600 K": 1e+20, "900 K": 2e+20}, "seebeck_coefficient_at_that_power_factor_microvolt_per_K": {"300 K": -128, "600 K": -140, "900 K": -145}, "gap_of_these_bands_eV": 7.72}, "structure": {"cell": {"a": 7.103, "c": 4.806}, "sites": [["Ca", "4e", 0.1604, 0.6604, 0.4895], ["Si", "2a", 0, 0, 0], ["B", "4e", 0.3671, 0.8671, 0.0381], ["O", "2c", 0, 0.5, 0.8413], ["O", "4e", 0.3559, 0.8559, 0.7513], ["O", "8f", 0.0788, 0.1763, 0.813]], "relaxed_in": "r²SCAN", "starting_structure": "a measured one from the Crystallography Open Database"}, "ground_state": {"method": "r²SCAN", "program": "dft", "energy_above_hull_meV_per_atom": 0, "magnetic_order": "none"}, "notes_on_the_results": {"notes": ["The bands are r²SCAN's, corrected by a fit to HSE06's own levels at 37 k-points. Near the edges the fit misses a point that is left out of it by about 3 meV, on average.", "The bands have a gap of 7.72 eV, against a gap of 6.61 eV in r²SCAN with spin–orbit coupling.", "Within 0.3 eV of their bottom, the conduction bands have minima at Γ (one valley).", "A null Seebeck coefficient at one doping is where the Fermi level would lie over 0.5 eV beyond the gap, which wasn't calculated."]}, "run_times": {"this_property": ["r²SCAN+SOC single point with band energies, 5 runs (24 atoms, 48 k-points): from 17 s (bands at 7 k-points) to 81 s (bands at 77 k-points) on 16 vCPUs (AMD EPYC), summing to 2.8 min.", "Gaussian-process model of a hybrid's correction to the bands, 3 runs: 1 to 2 s each on 4 vCPUs (Intel Xeon), summing to 4 s.", "HSE06+SOC single point with band energies, 2 runs (24 atoms, 16 k-points, light settings): 2.6 min (bands at 12 k-points) and 4.3 min (bands at 18 k-points) on 16 vCPUs (AMD EPYC).", "BoltzTraP2, band interpolation and Boltzmann transport (24 atoms, 28 bands, 87 irreducible k-points): 6 s on 4 vCPUs (Intel Xeon).", "BoltzTraP2, band interpolation and search for valleys (24 atoms, 28 bands, 87 irreducible k-points): 2 s on 4 vCPUs (Intel Xeon).", "Together these used 2.6 vCPU-hours."]}}